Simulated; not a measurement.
{"formula": "BiSnSe", "space_group": "R3m", "property": "optical response and colour of a metal", "method": {"name": "r²SCAN+rVV10", "program": "dft", "known_error": "In our tests on 21 metals, its reflectance near 633 nm missed the measured one by 4 percentage points in the median, but by 19 to 28 in copper, TiN and AuAl₂, and in an earlier test by 38 in VN."}, "notes": ["The spectrum is that of independent particles, without local fields or spin–orbit coupling. The free electrons' damping isn't calculated, but taken as 0.1 eV. The transitions between bands are smeared by 0.1 eV, and their lifetimes, which would smooth peaks and dips, are left out.", "A reflectance is a flat surface's at normal incidence, and the colour is that of its mirror reflection in daylight. They and ε are means over polarisations. The film is free-standing and has that mean ε, and the sunlight is AM1.5G. The sphere is far smaller than the wavelength, and a value for a range is a mean over photon energy.", "Local fields would change ε most for light polarised perpendicular to its layers."], "caution": "Some of these results are doubtful; see the notes after them.", "structure": {"cell": {"a": 4.211, "c": 36.465}, "sites": [["Bi", "3a", 0, 0, 0], ["Bi", "3a", 0, 0, 0.2848], ["Sn", "3a", 0, 0, 0.4082], ["Sn", "3a", 0, 0, 0.843], ["Se", "3a", 0, 0, 0.1151], ["Se", "3a", 0, 0, 0.5483]], "relaxed_in": "r²SCAN+rVV10", "starting_structure": "a calculated one from the Alexandria database"}, "values": {"unscreened_plasma_energy_of_free_electrons_eV": null, "polarisation_of_plasmon_and_onset": "none, as they are those of the mean ε", "lowest_plasmon_eV": null, "interband_onset_eV": null, "reflectance_percent": {"450 nm": 55, "550 nm": 53, "633 nm": 50, "650 nm": 51}, "permittivity_at_633_nm": {"ε1": 14, "ε2": 22}, "interband_ε2": {"0.5 eV": 0.97, "0.75 eV": 10, "1 eV": 20, "1.25 eV": 14, "1.5 eV": 17, "2 eV": 21, "3 eV": 22, "5 eV": 6.3}, "colour_CIELAB": {"L*": 77, "a*": 0, "b*": -2, "C*": 2}, "sunlight_absorbed_by_an_opaque_piece_percent": 49, "daylight_through_a_10_nm_film_percent": 18, "width_of_hyperbolic_range_eV": 0.0, "absorption_of_a_small_sphere_in_water_um2_per_um3": {"400 to 700 nm": 8.9, "700 to 1350 nm": 2.7}, "mean_interband_ε2_from_800_to_2500_nm": 13}, "ground_state": {"method": "r²SCAN+rVV10", "program": "dft", "energy_above_hull_meV_per_atom": 87, "magnetic_order": "none"}, "notes_on_the_results": {"notes": ["In this method it is a semimetal, whose few free carriers depend on how the Fermi level is smeared. Their plasma energy comes out about 1.0 eV (1.0 across c and 1.1 along c), which is too rough to count as a value, and the plasmon gets none either.", "Up to 8 eV, the mean ε₂ of the transitions between bands has local peaks of 21 at 1.0 eV and 26 at 2.8 eV. It is already over 1 at 0.3 eV, the lowest energy that is looked at, so no onset is given.", "The absorption of a small sphere of it in water has no strong, clear peak between 0.5 and 5 eV, but rises to 80 μm² per μm³ by 5 eV. The sphere's plasmon needs ε₁ near −3.5 and a small ε₂.", "From 2.84 eV to 3.23 eV, ε₁ is negative for one polarisation and positive for another. But to count as hyperbolic it has to be larger in size than ε₂ in both, and no such range is 0.05 eV wide. Within that stretch it comes nearest at 2.90 eV, where ε is 2.4 + 23i across c and −2.9 + 27i along c.", "The remaining notes are on the crystal's structure and ground state.", "The ground state's bands, in r²SCAN+rVV10, touch or overlap only slightly, and that functional can close a real gap.", "Spin–orbit coupling takes the ground state's density of states at the Fermi level from 0.10 to 0.20 per eV per atom."]}, "run_times": {"this_property": ["r²SCAN+rVV10 single point with independent-particle optics (6 atoms, 432 k-points, 97 bands, k·p interpolation between the k-points): 2.4 min on 4 vCPUs (Intel Xeon)."]}}